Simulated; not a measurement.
{"formula": "Ba2GdRuO6", "space_group": "Fm-3m", "property": "band gap", "method": {"name": "HSE06, without phonons or spin–orbit coupling", "program": "dft", "known_error": "In our one test on a magnet of a 4d or 5d metal HSE06's gap was about 2 eV wider than the measured one, and in 44 magnetic insulators of 3d metals it missed by 0.7 eV on average."}, "notes": ["Whether the gap is direct is judged in the zone of the magnetic cell, which is twice as large as the crystal's primitive cell and folds its bands.", "HSE06 with spin–orbit coupling isn't set up here for magnets.", "The remaining notes are on the crystal's structure and ground state.", "r²SCAN can choose the wrong magnetic order, or give one to a crystal that really has none."], "caution": "The crystal's structure or ground state is in some doubt; see the notes after the results.", "structure": {"cell": {"a": 8.405}, "sites": [["Ba", "8c", 0.25, 0.25, 0.25], ["Gd", "4a", 0, 0, 0], ["Ru", "4b", 0.5, 0.5, 0.5], ["O", "24e", 0.2675, 0, 0]], "relaxed_in": "r²SCAN", "starting_structure": "a calculated one from the Materials Project"}, "values": {"band_gap_eV": 2.19, "gap_type": "indirect", "least_direct_gap_eV": 2.32, "band_gap_with_spin_orbit_eV": null}, "ground_state": {"method": "r²SCAN", "program": "dft", "energy_above_hull_meV_per_atom": 0, "band_gap_eV": 0.93, "magnetic_order": "antiferromagnetic"}, "notes_on_the_results": {"notes": ["The remaining notes are on the crystal's structure and ground state.", "The crystal's relaxation began in space group C2/m with 10 atoms in the primitive cell, and ended within 0.03 Å of the higher symmetry of space group Fm-3m.", "The ground state leaves out spin–orbit coupling, which is strong on Ru, and can change or remove the moments, and with them the order and any gap."]}, "run_times": {"this_property": ["HSE06 single point with band energies (20 atoms, 24 k-points, bands at 5 k-points, spin-polarised): 63 s on 16 vCPUs (Intel Xeon)."]}}